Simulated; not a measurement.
{"formula": "CdAl4P4Se", "space_group": "R3m", "property": "band gap under pressure", "method": {"name": "r²SCAN, from cells of slightly less and more volume with the shape and atoms relaxed, at 0 K", "program": "dft", "known_error": "In our tests of r²SCAN on nine mostly stiff crystals without moments, the gap's dE/d ln V was on average 1.0 eV from the measured one and its dE/dP 7 meV per GPa, though a soft crystal's error per GPa can be many times that."}, "notes": ["The remaining notes are on the crystal's structure and ground state.", "The gap in r²SCAN is typically 20 to 30% too narrow, by our tests."], "caution": "Some of these results are doubtful; see the notes after them.", "structure": {"cell": {"a": 3.923, "c": 49.153}, "sites": [["Cd", "3a", 0, 0, 0], ["Al", "3a", 0, 0, 0.1938], ["Al", "3a", 0, 0, 0.3992], ["Al", "3a", 0, 0, 0.5909], ["Al", "3a", 0, 0, 0.7965], ["P", "3a", 0, 0, 0.0507], ["P", "3a", 0, 0, 0.2423], ["P", "3a", 0, 0, 0.4477], ["P", "3a", 0, 0, 0.845], ["Se", "3a", 0, 0, 0.6396]], "relaxed_in": "r²SCAN", "starting_structure": "a calculated one, made by putting other elements into a structure from the Materials Project or the Crystallography Open Database and relaxing it with the learned potential PET-OMat"}, "values": {"gap_slope_with_pressure_meV_per_GPa": -30.3, "gap_slope_with_log_volume_eV": 2.47, "least_direct_gap_slope_with_log_volume_eV": null, "hydrostatic_bulk_modulus_GPa": 81.6}, "ground_state": {"method": "r²SCAN", "program": "dft", "energy_above_hull_meV_per_atom": 32, "band_gap_eV": 1.87, "magnetic_order": "none"}, "notes_on_the_results": {"notes": ["With 2% less and more volume (steps of 0.02 in ln V), and the shape and atoms relaxed, the pressure changes by +1.70 and −1.56 GPa, which is a bulk modulus of 81.6 GPa. Each 1% of volume changes a by 0.35% and c by 0.30%.", "The r²SCAN gap changes by −51 meV when squeezed and by +48 meV when stretched, so dE/d ln V is 2.47 eV and dE/dP is −30.3 meV per GPa.", "The least direct gap changes by −29 meV when squeezed and by −94 meV when stretched. Those make no single slope. The squeezed side alone gives a dE/d ln V of 1.47 eV and the stretched side −4.70, and neither counts as a result."]}, "run_times": {"this_property": ["r²SCAN relaxation in a fixed cell, 5 runs (10 atoms, 200 k-points): from 8 s (2 steps) to 29 s (4 steps) on 16 vCPUs, summing to 67 s.", "r²SCAN single point with band energies, 3 runs (10 atoms, 49 k-points): from 8 s (bands at 19 k-points) to 12 s (bands at 34 k-points) on 4 vCPUs (AMD EPYC), summing to 31 s.", "Together these used 20 vCPU-minutes."]}}